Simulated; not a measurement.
{"formula": "W2P3", "space_group": "C2/m", "property": "orbital make-up of the electronic states", "method": {"name": "r²SCAN, with Löwdin's projections of the states", "program": "our DFT code", "known_error": "In our tests on 61 crystals, our DFT code and VASP agreed within 0.05 eV on a centre and 1 point on a share nine times in ten, but another choice of orbitals often changes a share by 10 to 60% of itself, and typically moves a centre by 0.1 eV, or by 0.3 for an early metal's d and 0.7 for a metal's p."}, "notes": ["Our DFT code projects the states on free atoms' orbitals, made orthogonal by Löwdin's method, and our own script averages over energy, so counts and shares are approximate.", "A shell's centre is the mean energy of the middle 80% of its filled states, over all its element's atoms, and its marks are the means around their 10% and 90% points. Its count includes its share of the bonds, so a formally empty shell has one too.", "Energies are from the Fermi level, and states are counted down to −17 eV. A shell may have gaps between its marks, so its centre is a mean and needn't be a level. Weight in a distant band can pull a mark far out, and the centre too.", "Densities of states are of both spins, and are converged to about 5%, except beside narrow peaks and in dips. Those at the Fermi level are averaged over about 0.1 eV, so beside a steep edge they take in its tail.", "The rest of the states lies in shells that aren't named, such as most elements' outer s, or in no orbital, as between the atoms. Most metals' empty p shells aren't projected on, so their neighbours' counts and shares take in part of that weight.", "These states are calculated without spin–orbit coupling, which would split W 5d."], "values": {"filled_shells": {"W 5d": {"electrons_per_atom": 5.2, "centre_eV": -3.35, "lower_mark_eV": -8.1, "upper_mark_eV": -0.9}, "P 3p": {"electrons_per_atom": 3.4, "centre_eV": -4.21, "lower_mark_eV": -7.6, "upper_mark_eV": -1.6}}, "states_at_the_fermi_level_per_eV_per_atom": 0.3, "mean_states_per_eV_per_atom_in_ranges_from_the_fermi_level": {"−1.5 to 0 eV": 0.4, "−0.3 to 0 eV": 0.32, "0 to 0.3 eV": 0.29, "0 to 1.5 eV": 0.35}, "shares_at_the_fermi_level_percent": {"W 5d": 66, "P 3p": 26, "the rest": 7}, "states_at_the_fermi_level_per_eV_per_atom_of_its_element": {"W 5d": 0.5, "P 3p": 0.13}}, "structure": {"cell": {"a": 12.721, "b": 3.218, "c": 9.255, "beta": 124.77}, "sites": [["W", "4i", 0.146, 0, 0.3628], ["W", "4i", 0.2497, 0, 0.132], ["P", "4i", 0.0903, 0, 0.8171], ["P", "4i", 0.375, 0, 0.459], ["P", "4i", 0.4011, 0, 0.8767]], "relaxed_in": "r²SCAN", "starting_structure": "a calculated one from the Alexandria database"}, "ground_state": {"method": "r²SCAN", "program": "our DFT code", "energy_above_hull_meV_per_atom": 24, "magnetic_order": "none"}, "notes_on_the_results": {"notes": ["Within 1.5 eV of the Fermi level the density of states, per eV and atom and averaged over about 0.1 eV, is highest (0.69) at the lower end of that range. Within 1.5 eV of the Fermi level it is lowest (0.27) at +1.25 eV."]}, "run_times": {"this_property": ["Our DFT code, r²SCAN single point with density of states (10 atoms, 12×12×12 k-mesh, 22×22×22 k-mesh for the density of states): 1.8 min on 16 vCPUs (AMD EPYC)."]}}